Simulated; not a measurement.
{"material": "amorphous Si₄O₅N₂", "defect": "Fe in place of Si", "method": "These results are calculated by density functional theory, in the hybrid HSE06 unless a key names another functional. The film is modelled by 6 periodic cells, with no surface, which were chosen from 32 for a low energy, a wide gap and few dangling bonds. First learned NEP potentials quenched them from the melt at about 4 K/ps and a chosen density, with springs against gas molecules, and the learned PET-MAD-S 1.6 annealed those. r²SCAN then aged each by keeping whichever of over 100 local disturbances lowered it, and r²SCAN+rVV10 relaxed it to zero stress. Plain r²SCAN then relaxed its atoms once more. Each site is a random Si atom of a cell. The film only relaxes about the defect, and isn't melted or annealed with it, so an impurity that was there during growth may be bonded otherwise. Our plane-wave PAW DFT code relaxed each charge at fixed volume and spin, first in r²SCAN (500 eV) from distorted starts and from the neighbouring charges' structures, and then in HSE06 (450 eV) from the best of those, at the k-point (¼, ¼, ¼), with Γ too for the band edges. Spin–orbit coupling and zero-point motion are left out. Charged cells have Kumagai and Oba's correction, and vertical levels that of Gake et al., both in our own code, with the film's dielectric constants from perturbation theory in r²SCAN, at Γ in one to three of its cells.", "known_error": "In our tests, mostly on vacancies, H and main-group guests in oxides and nitrides, a site's thermodynamic level in HSE06 moved by 0.05 eV in VASP at the same structures (root mean square), by 0.2 in a cell four times as large, and by 0.2 with 60% more starts, which moved a mean of six sites by 0.1. Most hardly moved, and a few by 1 eV or more. Those starts moved HSE06's vertical levels by 0.4 eV, and formation energies in both HSE06 and r²SCAN by 0.2, apart from two sites in Si₃N₄. Where we compared them, HSE06's gaps of such cells lay from about 1.5 eV under measured ones (SiO₂ and AlN) to about 1 over (Nb₂O₅), so whether a level near an edge is in a real film's gap isn't settled.", "check_against_measurements": "We found no measured level of an identified defect in an amorphous nitride. In HSE06, eleven vertical levels in amorphous oxides were 0.9 eV from measured absorption, photoemission and detrapping energies (root mean square), which misses our bar of 0.6, though an absorption also has the attraction that these leave out. The error in a change was 1.2 eV, against 2.1 for predicting none. HSE06's thermodynamic levels in two silicate glasses failed against redox potentials in melts: under 80% of pairs were in order, and changes were worse than predicting none. A melt compensates each charge and these cells don't, and the errors follow the defect's charge, by about 1 eV for each unit.", "warnings": ["Some of these results are doubtful; see the notes after them."], "definitions": "A level is the Fermi level at which two relaxed charges are equal in energy, whatever barrier lies between them. A vertical level keeps the atoms of its first charge, and has no attraction between electron and hole. Each method's edges are its own highest filled and lowest empty levels of the same cell with nothing added. They can be tail states, and they and the film's own traps can lie on the miscoordinated atoms that a fast quench leaves. U is the level at which a charge gains an electron less that at which it loses one. It is given only at sites where every carrier is on or beside the defect, and the spin on the Fe changes in both steps with no bond between anions made or broken, so its mean needn't be the difference of the mean levels. A carrier counts as spread if under about half of it lies in a sphere of 15 atoms' volume. So small a cell can't hold a shallow, hydrogen-like state. A state with no unpaired electron is spin-restricted. Each method has its own state of each charge, which is the lowest that it found, except that one with a spread carrier has to be 0.7 eV lower to count, and one with a carrier trapped elsewhere 0.5 eV. Charges that weren't tried can be lower, as the film itself can trap further carriers. A bond is any contact within 0.45 Å of the covalent radii's sum that no third atom bridges at over 80°. Formation energies have the Fermi level at the method's own valence edge, and exchange atoms with bcc Fe and Si. They leave out what the glass itself gained, where undoing the defect shows a gain. If the Fe held all the change, its formal valence would be the charge plus 4.", "charges_tried": ["+1", "0", "−1", "−2"], "charges_left_out_as_too_large_for_the_cell": ["−3"], "sites": 6, "levels": [{"charges": "+1/0", "above_valence_edge_in_hse06_ev": {"mean": 0.19, "standard_deviation": 0.22, "sites": 6}, "below_conduction_edge_in_hse06_ev": {"mean": 5.27, "standard_deviation": 0.54, "sites": 6}, "above_valence_edge_by_site_in_hse06_ev": [-0.23, 0.29, 0.32, 0.39, 0.23, 0.11], "above_valence_edge_where_all_carriers_are_on_or_beside_the_defect_in_hse06_ev": {"mean": 0.08, "standard_deviation": 0.43, "sites": 2}, "above_valence_edge_in_r2scan_ev": {"mean": -0.26, "standard_deviation": 0.24, "sites": 6}, "notes_on_hse06": ["At 4 of the 6 sites a carrier lies mainly on the film's atoms beyond the defect's first neighbours at charge +1, in a trap that the film has anyway or that the defect made.", "At 1 of the 6 sites it lies below the valence edge, so charge +1 is at best metastable."]}, {"charges": "0/−1", "above_valence_edge_in_hse06_ev": {"mean": 0.97, "standard_deviation": 0.47, "sites": 6}, "below_conduction_edge_in_hse06_ev": {"mean": 4.48, "standard_deviation": 0.36, "sites": 6}, "above_valence_edge_by_site_in_hse06_ev": [1.35, 0.51, 0.87, 1.7, 0.5, 0.9], "above_valence_edge_in_r2scan_ev": {"mean": 0.85, "standard_deviation": 0.45, "sites": 6}, "notes_on_hse06": ["At 1 of the 6 sites the spin changes on the atoms beside the Fe, and hardly on the Fe itself."]}, {"charges": "−1/−2", "above_valence_edge_in_hse06_ev": {"mean": 4.33, "standard_deviation": 1.0, "sites": 6}, "below_conduction_edge_in_hse06_ev": {"mean": 1.12, "standard_deviation": 0.68, "sites": 6}, "above_valence_edge_by_site_in_hse06_ev": [5.3, 3.85, 2.84, 4.99, 3.74, 5.26], "above_valence_edge_in_r2scan_ev": {"mean": 3.94, "standard_deviation": 0.99, "sites": 6}}], "vertical_levels": [{"from_charge": "+1", "to_charge": "0", "above_valence_edge_in_hse06_ev": {"mean": 1.09, "standard_deviation": 0.29, "sites": 2}, "below_conduction_edge_in_hse06_ev": {"mean": 4.68, "standard_deviation": 0.53, "sites": 2}, "above_valence_edge_by_site_in_hse06_ev": [0.89, null, null, 1.3, null, null], "notes_on_hse06": ["At 4 of the 6 sites there is no value, as a carrier lay away from the defect, the orbital nearest the gap wasn't the defect's, the changed state wasn't found on it, or a calculation failed. The mean leaves such sites out."]}, {"from_charge": "0", "to_charge": "−1", "above_valence_edge_in_hse06_ev": {"mean": 2.19, "standard_deviation": 0.49, "sites": 6}, "below_conduction_edge_in_hse06_ev": {"mean": 3.26, "standard_deviation": 0.31, "sites": 6}, "above_valence_edge_by_site_in_hse06_ev": [2.53, 2.17, 1.78, 2.9, 1.55, 2.2]}, {"from_charge": "−1", "to_charge": "0", "above_valence_edge_in_hse06_ev": {"mean": 0.51, "standard_deviation": 0.24, "sites": 2}, "below_conduction_edge_in_hse06_ev": {"mean": 5.27, "standard_deviation": 0.48, "sites": 2}, "above_valence_edge_by_site_in_hse06_ev": [0.34, null, null, 0.68, null, null], "notes_on_hse06": ["At 4 of the 6 sites there is no value, as a carrier lay away from the defect, the orbital nearest the gap wasn't the defect's, the changed state wasn't found on it, or a calculation failed. The mean leaves such sites out."]}, {"from_charge": "−1", "to_charge": "−2", "above_valence_edge_in_hse06_ev": {"mean": 5.4, "standard_deviation": 0.97, "sites": 6}, "below_conduction_edge_in_hse06_ev": {"mean": 0.05, "standard_deviation": 0.64, "sites": 6}, "above_valence_edge_by_site_in_hse06_ev": [6.41, 5.03, 3.98, 5.96, 4.72, 6.3], "notes_on_hse06": ["At 3 of the 6 sites it lies within the conduction band."]}, {"from_charge": "−2", "to_charge": "−1", "above_valence_edge_in_hse06_ev": {"mean": 3.24, "standard_deviation": 1.02, "sites": 6}, "below_conduction_edge_in_hse06_ev": {"mean": 2.21, "standard_deviation": 0.71, "sites": 6}, "above_valence_edge_by_site_in_hse06_ev": [4.17, 2.68, 1.69, 4.0, 2.74, 4.15]}], "u_by_charge_in_hse06_ev": {"0": {"mean": 1.58, "sites": 1}, "−1": {"mean": 3.37, "standard_deviation": 0.91, "sites": 5}}, "states_in_hse06": [{"charge": "+1", "sites_by_where_its_carriers_lie": {"some trapped elsewhere in the film": 4, "on or beside the defect": 2}, "sites_where_it_is_the_lowest_of_the_charges_tried_somewhere_in_the_gap": 5, "sites_by_unpaired_electrons": {"3": 6}, "sites_by_element_with_most_spin": {"Fe": 6}, "the_guests_spin_and_bonds_are_of": "the 2 of these sites with no carrier elsewhere", "spin_on_the_added_Fe_where_the_state_has_unpaired_electrons": {"mean": 3.37, "standard_deviation": 0.23, "sites": 2}, "bonds_of_the_added_Fe": {"O": {"mean_number": 2.5, "mean_length_angstrom": 1.73}, "N": {"mean_number": 1.5, "mean_length_angstrom": 1.87}}, "formation_energy_in_r2scan_ev": {"mean": 5.5, "standard_deviation": 1.07, "sites": 6}}, {"charge": "0", "sites_by_where_its_carriers_lie": {"on or beside the defect": 6}, "sites_where_it_is_the_lowest_of_the_charges_tried_somewhere_in_the_gap": 6, "sites_by_unpaired_electrons": {"4": 6}, "sites_by_element_with_most_spin": {"Fe": 6}, "spin_on_the_added_Fe_where_the_state_has_unpaired_electrons": {"mean": 3.72, "standard_deviation": 0.28, "sites": 6}, "bonds_of_the_added_Fe": {"O": {"mean_number": 2.7, "mean_length_angstrom": 1.79}, "N": {"mean_number": 1.3, "mean_length_angstrom": 1.88}}, "formation_energy_in_r2scan_ev": {"mean": 5.24, "standard_deviation": 1.03, "sites": 6}}, {"charge": "−1", "sites_by_where_its_carriers_lie": {"on or beside the defect": 6}, "sites_where_it_is_the_lowest_of_the_charges_tried_somewhere_in_the_gap": 6, "sites_by_unpaired_electrons": {"5": 6}, "sites_by_element_with_most_spin": {"Fe": 6}, "spin_on_the_added_Fe_where_the_state_has_unpaired_electrons": {"mean": 4.19, "standard_deviation": 0.05, "sites": 6}, "bonds_of_the_added_Fe": {"O": {"mean_number": 2.7, "mean_length_angstrom": 1.86}, "N": {"mean_number": 1.3, "mean_length_angstrom": 1.94}}, "formation_energy_in_r2scan_ev": {"mean": 6.09, "standard_deviation": 1.21, "sites": 6}}, {"charge": "−2", "sites_by_where_its_carriers_lie": {"on or beside the defect": 6}, "sites_where_it_is_the_lowest_of_the_charges_tried_somewhere_in_the_gap": 6, "sites_by_unpaired_electrons": {"4": 6}, "sites_by_element_with_most_spin": {"Fe": 6}, "spin_on_the_added_Fe_where_the_state_has_unpaired_electrons": {"mean": 3.65, "standard_deviation": 0.02, "sites": 6}, "bonds_of_the_added_Fe": {"O": {"mean_number": 2.5, "mean_length_angstrom": 1.95}, "N": {"mean_number": 1.3, "mean_length_angstrom": 2.03}}, "formation_energy_in_r2scan_ev": {"mean": 10.03, "standard_deviation": 2.15, "sites": 6}}], "film": {"cells": 6, "atoms_in_a_cell": {"N": 20, "O": 50, "Si": 40}, "atoms_of_all_its_cells_by_number_of_bonds_in_r2scan": {"N": {"2": 3, "3": 117}, "O": {"2": 298, "3": 2}, "Si": {"3": 1, "4": 239}}, "density_in_r2scan_rvv10_g_per_cm3": 2.5, "static_dielectric_constant_in_r2scan": 4.69, "electronic_dielectric_constant_in_r2scan": 2.55, "gap_in_hse06_ev": 5.45, "gap_in_r2scan_ev": 4.48, "cells_found_to_trap_one_hole_stably_with_nothing_added_in_hse06": "6 of 6", "level_of_that_hole_above_valence_edge_in_hse06_ev": {"mean": 0.21, "standard_deviation": 0.18, "sites": 6}, "cells_found_to_trap_one_electron_stably_with_nothing_added_in_hse06": "6 of 6", "level_of_that_electron_above_valence_edge_in_hse06_ev": {"mean": 4.62, "standard_deviation": 0.86, "sites": 6}}, "notes_on_the_results": {"warnings": ["HSE06 often shares a hole between two O in silica, as at five of our six sites of Al there, where spin resonance finds it on one."]}, "run_times": ["a batch of r²SCAN relaxations in our DFT code, 109 runs (110 atoms): 12 to 977 s each on 16 vCPUs (AMD EPYC, Intel Xeon).", "a batch of r²SCAN single points in our DFT code, 6 runs (110 atoms): 8 to 16 s each on 16 vCPUs (AMD EPYC).", "a batch of HSE06 relaxations in our DFT code, 37 runs (110 atoms): 53 to 4,834 s each on 16 vCPUs (AMD EPYC).", "a batch of HSE06 single points in our DFT code, 12 runs (110 atoms): 26 to 1,177 s each on 16 vCPUs (AMD EPYC)."]}